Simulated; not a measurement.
{"formula": "SrCaSiO4", "space_group": "P2_1/m", "property": "refractive index and optical absorption", "method": {"name": "r²SCAN by independent particles, moved to HSE06's gap, without excitons, local fields, phonons or spin–orbit coupling", "program": "dft", "known_error": "In our tests on 54 crystals with direct gaps over 1.2 eV, it missed the refractive index measured below the gap by 3% on average, while Abbe numbers were about a quarter too high, and absorption near the edge was often only half the measured."}, "notes": ["The onsets share the error of HSE06's gap. In our tests on 19 crystals other than halides to which it gave over 6 eV, HSE06 missed the measured gap, mostly an edge of absorption, by 0.65 eV on average, and was usually too narrow.", "The remaining notes are on the crystal's structure and ground state.", "The gap in r²SCAN is typically 20 to 30% too narrow, by our tests."], "values": {"refractive_index_at_long_wavelengths": 1.69, "electronic_permittivity": 2.87, "refractive_index_at_589_nm": 1.71, "refractive_index_at_589_nm_by_polarisation": {"along b": 1.69, "at 39° from a": 1.71, "at 21° from c": 1.73}, "birefringence_at_long_wavelengths": 0.035, "birefringence_at_589_nm": 0.036, "abbe_number": 60, "onset_of_direct_absorption_at_1_per_μm_eV": 6.46, "onset_above_band_gap_eV": 0.13, "onset_of_direct_absorption_at_10_per_μm_eV": 7.6, "direct_absorption_at_589_nm_per_μm": 0, "efficiency_of_an_ideal_solar_cell_0.5_μm_thick_by_direct_absorption_percent": 0.0}, "structure": {"cell": {"a": 5.452, "b": 5.612, "c": 6.728, "beta": 108.6}, "sites": [["Sr", "2e", 0.2064, 0.25, 0.4281], ["Ca", "2e", 0.3057, 0.25, 0.9668], ["Si", "2e", 0.746, 0.25, 0.8111], ["O", "2e", 0.9177, 0.25, 0.0575], ["O", "2e", 0.9356, 0.25, 0.6655], ["O", "4f", 0.4523, 0.522, 0.2397]], "relaxed_in": "r²SCAN", "starting_structure": "a calculated one from the Alexandria database"}, "ground_state": {"method": "r²SCAN", "program": "dft", "energy_above_hull_meV_per_atom": 48, "magnetic_order": "none"}, "notes_on_the_results": {"notes": ["Every transition is moved up by 0.98 eV, which makes the least direct gap 6.34 eV, as in HSE06. That is also its band gap.", "The transition across r²SCAN's least direct gap, at Γ, is allowed: its Kane energy 2|p|²/m is 1.25 eV, as a mean over polarisations.", "Some polarisation reaches 1 per μm at 6.35 eV, and at 7.09 eV all of them do, a spread of 0.73 eV. The first polarisation lies along b and the last at 33° from c, 90° apart.", "Up to 13 eV, the mean ε₂, smoothed, has a peak of 3.8 at 10.5 eV.", "The remaining notes are on the crystal's structure and ground state.", "Another structure of this formula, one from the Materials Project in space group Pna2_1, lies 44 meV per atom below the crystal."]}, "run_times": {"this_property": ["HSE06 single point with band energies (14 atoms, 24 k-points, bands at 4 k-points): 14 s on 16 vCPUs (AMD EPYC).", "r²SCAN single point with independent-particle optics, 2 runs (14 atoms, 90 k-points): 24 s (1 k-point for the optics, 47 empty bands) and 5.0 min (63 empty bands) on 4 vCPUs (AMD EPYC).", "Together these used 25 vCPU-minutes."]}}